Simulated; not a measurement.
{"formula": "Ni2RuSe4", "space_group": "P-1", "property": "orbital make-up of the electronic states", "method": {"name": "r²SCAN, with Löwdin's projections of the states", "program": "our DFT code", "known_error": "In our tests on 61 crystals, our DFT code and VASP agreed within 0.05 eV on a centre and 1 point on a share nine times in ten, but another choice of orbitals often changes a share by 10 to 60% of itself, and typically moves a centre by 0.1 eV, or by 0.3 for an early metal's d and 0.7 for a metal's p."}, "notes": ["Our DFT code projects the states on free atoms' orbitals, made orthogonal by Löwdin's method, and our own script averages over energy, so counts and shares are approximate.", "A shell's centre is the mean energy of the middle 80% of its filled states, over all its element's atoms, and its marks are the means around their 10% and 90% points. Its count includes its share of the bonds, so a formally empty shell has one too.", "Energies are from the Fermi level, and states are counted down to −12 eV, or −17 for Se 4p. A shell may have gaps between its marks, so its centre is a mean and needn't be a level. Weight in a distant band can pull a mark far out, and the centre too.", "Densities of states are of both spins, and are converged to about 5%, except beside narrow peaks and in dips. Those at the Fermi level are averaged over about 0.1 eV, so beside a steep edge they take in its tail.", "The rest of the states lies in shells that aren't named, such as most elements' outer s, or in no orbital, as between the atoms. Most metals' empty p shells aren't projected on, so their neighbours' counts and shares take in part of that weight.", "These states are calculated without spin–orbit coupling, which would split Se 4p."], "values": {"filled_shells": {"Ni 3d": {"electrons_per_atom": 8.7, "centre_eV": -2.24, "lower_mark_eV": -4.3, "upper_mark_eV": -0.9}, "Ru 4d": {"electrons_per_atom": 7.1, "centre_eV": -2.51, "lower_mark_eV": -5.5, "upper_mark_eV": -0.7}, "Se 4p": {"electrons_per_atom": 4.3, "centre_eV": -4.29, "lower_mark_eV": -6.5, "upper_mark_eV": -1.3}}, "states_at_the_fermi_level_per_eV_per_atom": 0.54, "mean_states_per_eV_per_atom_in_ranges_from_the_fermi_level": {"−1.5 to 0 eV": 0.83, "−0.3 to 0 eV": 0.5, "0 to 0.3 eV": 0.53, "0 to 1.5 eV": 0.54}, "shares_at_the_fermi_level_percent": {"Se 4p": 36, "Ni 3d": 36, "Ru 4d": 21, "the rest": 6}, "states_at_the_fermi_level_per_eV_per_atom_of_its_element": {"Ni 3d": 0.69, "Ru 4d": 0.82, "Se 4p": 0.35}}, "structure": {"cell": {"a": 3.865, "b": 5.971, "c": 6.055, "alpha": 63.09, "beta": 86.67, "gamma": 76.46}, "sites": [["Ni", "2i", 0.3499, 0.4606, 0.305], ["Ru", "1a", 0, 0, 0], ["Se", "2i", 0.0922, 0.7516, 0.4621], ["Se", "2i", 0.4101, 0.249, 0.0426]], "relaxed_in": "r²SCAN", "starting_structure": "a calculated one from the Alexandria database"}, "ground_state": {"method": "r²SCAN", "program": "our DFT code", "energy_above_hull_meV_per_atom": 74, "magnetic_order": "none"}, "notes_on_the_results": {"notes": ["Within 1.5 eV of the Fermi level the density of states, per eV and atom and averaged over about 0.1 eV, is highest (1.36) at −1.40 eV. It stays above half of that from −2.68 to −0.53 eV, which reaches beyond those 1.5 eV. Within 1.5 eV of the Fermi level it is lowest (0.36) at the upper end of that range."]}, "run_times": {"this_property": ["Our DFT code, r²SCAN single point with density of states (7 atoms, 490 k-points, 2,808-point k-mesh for the density of states): 53 s on 16 vCPUs (AMD EPYC)."]}}